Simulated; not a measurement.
{"formula": "SrPuO2Cl", "space_group": "P2_1/m", "property": "effective masses", "method": {"name": "r²SCAN without spin–orbit coupling or phonons, as the bare bands' conductivity masses, averaged over each edge's carriers at 300 K", "program": "The DFT code and BoltzTraP2 26.3.1"}, "notes": ["A carrier's mass is the harmonic mean over directions.", "The distance to the next band is the least at one k-point, among the states within 0.1 eV of the edge.", "A density-of-states mass is that of one band with both spins which would hold as many carriers.", "The moments are held in their order, which a real crystal may have lost at 300 K. Another order, even of nearly the same energy, can halve or double a heavy mass.", "Values are capped at 50 mₑ. A heavier mass is only rough, and the interpolation's noise can make it far too light.", "In reality an actinide's 5f bands are much changed by spin–orbit coupling and by correlation, which are left out, so the figures for any edge that is made of them are only a rough guide.", "Coordinates of k are in the reciprocal axes of the conventional cell.", "The remaining notes are on the crystal's structure and ground state.", "A partly filled 5f shell has several states in r²SCAN, and a calculation can end in one that is up to 0.1 eV per atom above the lowest, with another gap and another ranking of the magnetic orders.", "r²SCAN puts the filled 5f levels of plutonium too high and the empty ones too low, so the real gap may be much wider than r²SCAN's, as it was by 1.5 to 2 eV in our tests of three dioxides.", "The ground state's two gaps alone don't show whether spin–orbit coupling has inverted the bands.", "With spin–orbit coupling a gap in r²SCAN is usually too narrow, unless the bands are inverted, so it needn't be nearer the real one than the gap without.", "r²SCAN can choose the wrong magnetic order, or give one to a crystal that really has none."], "caution": "Some of these results are doubtful; see the notes after them.", "structure": {"cell": {"a": 6.753, "b": 4.294, "c": 7.917, "beta": 108.9}, "sites": [["Sr", "2e", 0.1748, 0.25, 0.4254], ["Pu", "2e", 0.1713, 0.25, 0.9239], ["O", "2e", 0.9533, 0.25, 0.0925], ["O", "2e", 0.9932, 0.25, 0.6453], ["Cl", "2e", 0.5373, 0.25, 0.2655]], "relaxed_in": "r²SCAN", "starting_structure": "a calculated one from the Open Quantum Materials Database"}, "values": {"electron_mass_mₑ": 5.4, "electron_masses_by_direction_mₑ": {"along b": 1.8, "along a": "over 50", "normal to the ab plane": "over 50"}, "electron_density_of_states_mass_mₑ": 6.8, "effective_density_of_conduction_states_at_300_K_per_cm3": 4.4e+20, "conduction_bottom_at": "zone-boundary point k = (0.5, 0, 0)", "distance_to_the_next_conduction_band_of_its_spin_eV": 0.2, "distance_to_the_conduction_bottom_of_the_other_spin_eV": 0.43, "hole_mass_mₑ": 48, "hole_masses_by_direction_mₑ": {"along b": 28, "at 4° from a": 43, "at 4° from the normal to the ab plane": "over 50"}, "hole_density_of_states_mass_mₑ": 21, "effective_density_of_valence_states_at_300_K_per_cm3": 2.5e+21, "valence_top_at": "zone-boundary point k = (0.5, 0, −0.5)", "distance_to_the_next_valence_band_of_its_spin_eV": 0.0, "distance_to_the_valence_top_of_the_other_spin_eV": "over 3"}, "ground_state": {"method": "r²SCAN", "program": "dft", "energy_above_hull_meV_per_atom": 89, "magnetic_order": "ferromagnetic", "kind_of_order_is_decided_in_this_method": false}, "notes_on_the_results": {"notes": ["The conduction band comes within 0.02 eV of its bottom at the zone-boundary point k = (0.5, 0, −0.5) too.", "Electrons, whose edge lies at the zone-boundary point k = (0.5, 0, 0): 1.82 mₑ along b, 140 along a and 2300 normal to the ab plane, with a harmonic mean of 5.39. Their band comes within 0.02 eV of that edge at the zone-boundary point k = (0.5, 0, −0.5), where the gap counts as direct. Their density-of-states mass, that of one band with both spins which would hold as many carriers as all their valleys do, is 6.76 mₑ. At the edge's own wavevector, the next band of its spin lies 0.26 eV higher. Among the states within 0.1 eV of the edge, that vertical distance falls to about 0.20 eV. The other spin's edge lies about 0.43 eV higher.", "Holes, whose edge lies at the zone-boundary point k = (0.5, 0, −0.5): 28.0 mₑ along b, 42.8 at 4° from a and 310 at 4° from the normal to the ab plane, with a harmonic mean of 48.1. Their density-of-states mass, that of one band with both spins which would hold as many carriers as all their valleys do, is 21.5 mₑ. At the edge's own wavevector, the next band of its spin lies 0.07 eV lower. Among the states within 0.1 eV of the edge, that vertical distance falls to zero. The other spin's edge lies about 3.08 eV lower.", "HSE06 puts the conduction bottom at Γ, so the electrons' masses may differ from these.", "HSE06 puts the valence top at Γ, so the holes' masses may differ from these.", "The gap of these bands, 0.63 eV, is well under HSE06's, 2.24, so their edges may be other states than the real ones, or have other shapes.", "The remaining notes are on the crystal's structure and ground state.", "The ground state's moments on plutonium are the spins alone, without the orbital moments that spin–orbit coupling brings. The real moments on plutonium, and their order, may be quite different, or they may vanish.", "The magnetic order is undecided, since the lowest states are too close to rank with confidence."], "on_the_method": {"known_error": "We have no test on magnets or on bands as narrow as its electrons' and holes', whose masses depend strongly on the functional, and whose real carriers often hop as small polarons."}}, "run_times": {"this_property": ["r²SCAN single point with band energies, 6 runs (10 atoms, 240 k-points, spin-polarised): from 61 s (bands at 1 k-point) to 1.8 min (bands at 251 k-points) on 16 vCPUs (Intel Xeon), summing to 7.8 min.", "BoltzTraP2, band interpolation and Boltzmann transport (10 atoms, 10 bands, 577 irreducible k-points): 15 s on 4 vCPUs (AMD EPYC).", "Together these used 2.1 vCPU-hours."]}}